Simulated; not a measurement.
{"formula": "CuI", "space_group": "F-43m", "property": "relaxed structure and ground state", "method": {"name": "PBE", "program": "dft", "in_general": "The crystal is relaxed with density functional theory in a plane-wave PAW code, using PBE, a GGA functional, with spin. DFT starts from a learned potential's guess (PET-MAD or PET-OMat) where that lies near the starting structure, and from the starting structure too where the guess goes far. A few collinear magnetic orders are tried wherever a moment survives, and the relaxation keeps the starting symmetry unless such an order lowers it. All this is at 0 K, for perfectly ordered crystals, without zero-point energy, spin–orbit coupling, a Hubbard U or long-range dispersion forces.", "caveats": ["Spin–orbit coupling, which is left out, may narrow this gap. In our tests on 207 iodides, pooled over methods from PBE and r²SCAN to hybrids and G₀W₀, it took 0.2 eV off the gap in the median, and up to 0.5."]}, "structure": {"cell": {"a": 6.079}, "sites": [["Cu", "4a", 0, 0, 0], ["I", "4c", 0.25, 0.25, 0.25]], "relaxed_in": "PBE", "starting_structure": "a measured one from the Crystallography Open Database", "before_relaxation": {"space_group": "F-43m", "cell": {"a": 6.054}, "sites": [["Cu", "4a", 0, 0, 0], ["I", "4c", 0.25, 0.25, 0.25]]}}, "values": {"volume_Å3_per_atom": 28.08, "density_g_per_cm3": 5.63, "formation_energy_eV_per_atom": -0.142, "band_gap_eV": 1.1, "least_direct_gap_eV": 1.1, "magnetic_order": "none"}, "measured": ["Measured at an unlisted temperature: a = 6.054 Å (Hull and Keen, Physical Review B, 1994; COD 9013920). The relaxed volume is 1.2% larger."], "notes_on_the_results": {"notes": ["Relaxed CuI: space group F-43m, 2 atoms in the primitive cell, 28.08 Å³ per atom, 5.63 g/cm³", "Neighbours: Cu has 4 I at 2.63 Å [CuI₄ tetrahedron]. I has 4 Cu at 2.63 Å.", "Formation energy: −0.142 eV per atom, from fcc Cu (space group Fm-3m) and solid I₂ (space group Cmce).", "Magnetism: no moments. No lower state came from starting with parallel or opposed spins.", "Band gap (PBE): 1.10 eV, direct, at Γ. Spin–orbit coupling, which is left out, may narrow this gap. In our tests on 207 iodides, pooled over methods from PBE and r²SCAN to hybrids and G₀W₀, it took 0.2 eV off the gap in the median, and up to 0.5."]}, "run_times": {"this_calculation": ["PBE single point, 5 runs: from 1 s (2 atoms, 128 k-points, light settings) to 3 s (2 atoms, 6×6×6 k-mesh, spin-polarised) on 4 vCPUs, summing to 8 s.", "PBE relaxation (2 atoms, 6×6×6 k-mesh, 4 steps): 4 s on 4 vCPUs (Intel Xeon).", "PBE single point with band energies, 2 runs (2 atoms, 6×6×6 k-mesh): 1 s (bands at 2 k-points) and 2 s (bands at 45 k-points) on 4 vCPUs (Intel Xeon).", "Together these used 60 vCPU-seconds."]}}